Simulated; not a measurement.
{"formula": "Mn2ZnGa", "space_group": "Pmmn", "property": "plasma frequency and Fermi velocity", "method": {"name": "r²SCAN", "program": "The DFT code and BoltzTraP2 26.3.1", "known_error": "In our tests on 28 metals, its plasma frequencies missed the measured ones by 13% in the median and were mostly too high, most of all in the magnets Fe and FeSn, at 1.7 and 2.6 times the measured."}, "notes": ["BoltzTraP2 interpolated the bands from 1050 irreducible k-points. The sums over the Fermi surface are at 300 K, without spin–orbit coupling. The plasma frequency is Drude's, unscreened. All electrons are taken to have one mean free path λ, which isn't calculated. Correlations that make electrons heavier are left out.", "These are the figures of the magnetic order that is given, and can change much with that order.", "The remaining notes are on the crystal's structure and ground state.", "r²SCAN can give a metal moments that are too large, or that the real one lacks, and can choose the wrong order.", "r²SCAN's large moments on Mn made several metals' volumes over 5% too large in our tests."], "structure": {"origin_choice": 2, "cell": {"a": 3.899, "b": 7.229, "c": 4.019}, "sites": [["Mn", "4e", 0.25, 0.5, 0.2455], ["Zn", "2a", 0.25, 0.25, 0.7407], ["Ga", "2b", 0.25, 0.75, 0.7313]], "relaxed_in": "r²SCAN", "starting_structure": "a calculated one from the Alexandria database"}, "values": {"plasma_frequency_eV": 3.28, "rms_fermi_velocity_1e5_m_per_s": 3.23, "resistivity_times_mean_free_path_1e-16_ohm_m2": 17.4, "lowest_plasma_frequency_eV": 2.64, "highest_plasma_frequency_eV": 4.25, "resistivity_times_mean_free_path_along_best_axis_1e-16_ohm_m2": 10.8, "resistivity_times_mean_free_path_along_worst_axis_1e-16_ohm_m2": 26.6}, "ground_state": {"method": "r²SCAN", "program": "dft", "energy_above_hull_meV_per_atom": null, "magnetic_order": "antiferromagnetic"}, "notes_on_the_results": {"notes": ["The plasma frequency is 4.25 eV along a, 2.71 along c and 2.64 along b, with a root mean square of 3.28. On their own k-mesh, these sums have 0.56 states per eV and atom at the Fermi level.", "The resistivity times λ is 10.8 × 10⁻¹⁶ Ω m² along a, 23.9 along b and 26.6 along c, with a harmonic mean of 17.4.", "The remaining notes are on the crystal's structure and ground state.", "The starting structure has space group Fm-3m with 4 atoms in the primitive cell.", "Against the structure on which the magnetic orders were first compared, the change to the lowest one's structure strains the crystal by up to 17.0% and shifts atoms by up to 0.08 Å.", "The search for the ground state also went on from the structure and moments of another calculation of this crystal, which had ended lower than its usual starts, and whose times aren't counted here. That calculation began from its own structure, in space group I4/mmm, which may have been a measured one."]}, "run_times": {"this_property": ["r²SCAN single point with band energies, 2 runs (16 atoms, 396 k-points, spin-polarised): 2.2 min (bands at 72 k-points) and 2.5 min (bands at 168 k-points) on 4 vCPUs (Intel Xeon).", "r²SCAN single point with band energies, 6 runs (16 atoms, 396 k-points, spin-polarised): from 60 s (bands at 525 k-points) to 3.9 min (bands at 320 k-points) on 16 vCPUs (Intel Xeon), summing to 10 min.", "BoltzTraP2, band interpolation and Boltzmann transport, 4 runs (16 atoms, 18 bands): from 4 s (72 irreducible k-points) to 13 s (1,050 irreducible k-points) on 4 vCPUs, summing to 31 s.", "Together these used 3.1 vCPU-hours."]}}